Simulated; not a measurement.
{"material": "amorphous Nb₀.₆Ge₀.₄O₂.₃ on Si", "family": "amorphous insulators on silicon, germanium and other cubic channels", "design": {"channel": "Si", "host": "Nb", "guest": "Ge", "share": 0.4, "nitrogen": 0}, "what": "one cell of amorphous Nb₀.₆Ge₀.₄O₂.₃", "formula": "Nb18Ge12O69", "method": "Quenched from the melt with the learned potential PET-MAD, which also gave the vibrations, and relaxed with its cell in r²SCAN (our DFT code). The gap with vibrations is from one snapshot, so its difference from the gap at rest is noisy. A gap is at Γ. It passes over one filled level for every 20 anions, and up to as many empty ones that are spread over fewer than ten atoms. Our DFT code is version 0.2.0, and VASP is version 6.6.1, in our patched build r10. PET-MAD gives forces in two ways, as the gradient of its energy and by a quicker direct prediction, which needn't agree with it. This cell was quenched with the gradient, and the glasses in the method's own check against measurements with the direct forces. The optical permittivity is from r²SCAN in VASP.", "check_against_measurements": {"summary": "This method failed its check, against internal photoemission from one group on 12 channels and photoemission from seven groups on silicon. Between channels, a change in the insulator's conduction edge over the channel's valence edge was 0.68 eV off (root mean square), where 0.5 was allowed and predicting no change gives 0.70. A change of insulator was 0.69 eV off for electrons, against 0.64, and 0.87 for holes, against 0.92. Without silica, both were about twice as far off as predicting no change. Against internal photoemission, the conduction edges of insulators other than silica lay 0.5 eV too low on silicon, on average, and 0.5 eV too high on germanium. Barriers for holes were 0.7 eV too high on average, and Al₂O₃'s and HfO₂'s on silicon 0.9 to 2.3 eV too high. Nine of the alloy channels weren't compared, SiGe among them. The channel's gap, which the barrier for electrons subtracts, is unchecked, as are the density, the permittivity and the bonds.", "properties": {}}, "caveats": ["By our own rule, a cell is partly crystallised if its cations' strongest Bragg peak is over half a perfect crystal's. Glassy ones have 0.15 to 0.4 of it, and some lie between.", "The hybrid's gaps of these glasses can miss those of real films by about 2 eV either way. Silica's is 9.9 eV against a measured 8.9 (Afanas'ev and Stesmans, 2000)."], "quench_ps": 14.7, "partly_crystallised": false, "density_g_cm3": 3.896, "optical_permittivity_zz": 3.478, "gap_ev": {"r2scan": 3.564, "hse06": 4.643, "dielectric_dependent_pbe0": 5.764, "dielectric_dependent_pbe0_with_vibrations": 5.657}, "cations": {"Ge": {"anions_around": 4.333, "median_bond_angstrom": 1.77}, "Nb": {"anions_around": 5.278, "median_bond_angstrom": 1.927}}, "largest_force_left_ev_angstrom": 0.033, "structure_from_learned_potential": {"lattice_angstrom": [[11.638, 0.0, 0.0], [0.0, 11.638, 0.0], [0.0, 0.0, 11.638]], "sites_fractional": [["Ge", 0.0526, 0.998, 0.3101], ["O", 0.393, 0.4378, 0.5171], ["O", 0.1386, 0.2007, 0.7015], ["O", 0.1657, 0.4192, 0.8091], ["Ge", 0.242, 0.0079, 0.1413], ["Nb", 0.595, 0.9495, 0.7899], ["Nb", 0.5355, 0.0652, 0.1917], ["Nb", 0.2731, 0.486, 0.423], ["O", 0.8069, 0.9239, 0.0008], ["O", 0.8965, 0.6662, 0.8396], ["O", 0.8301, 0.6056, 0.376], ["Nb", 0.8419, 0.7518, 0.7137], ["O", 0.5467, 0.3947, 0.0065], ["O", 0.2405, 0.4074, 0.0426], ["O", 0.5709, 0.6044, 0.9038], ["Nb", 0.0811, 0.2894, 0.3933], ["Nb", 0.4047, 0.8223, 0.5746], ["O", 0.3911, 0.7356, 0.0264], ["Ge", 0.2385, 0.2495, 0.6011], ["O", 0.2392, 0.8023, 0.5697], ["O", 0.2386, 0.1653, 0.4705], ["O", 0.3627, 0.5633, 0.3131], ["O", 0.9031, 0.5395, 0.1644], ["O", 0.5965, 0.4992, 0.6029], ["O", 0.4047, 0.9672, 0.1376], ["Ge", 0.4886, 0.6441, 0.3033], ["O", 0.3829, 0.2461, 0.9357], ["O", 0.7045, 0.8023, 0.7662], ["Nb", 0.1022, 0.7603, 0.4891], ["Ge", 0.7966, 0.0919, 0.3347], ["Ge", 0.8743, 0.9694, 0.8676], ["O", 0.7678, 0.6704, 0.5867], ["O", 0.5332, 0.0963, 0.8422], ["O", 0.015, 0.904, 0.9155], ["Ge", 0.258, 0.256, 0.0142], ["Ge", 0.0883, 0.2855, 0.8161], ["O", 0.9456, 0.329, 0.8209], ["Nb", 0.5112, 0.3573, 0.6149], ["O", 0.5177, 0.8529, 0.8912], ["O", 0.7406, 0.0192, 0.8039], ["Nb", 0.8492, 0.3699, 0.2114], ["O", 0.7725, 0.0965, 0.483], ["O", 0.9075, 0.8957, 0.7336], ["O", 0.0354, 0.7232, 0.3313], ["O", 0.444, 0.125, 0.3128], ["O", 0.5294, 0.9219, 0.6494], ["Nb", 0.7085, 0.5546, 0.4958], ["O", 0.547, 0.3363, 0.7738], ["O", 0.2325, 0.9148, 0.0233], ["O", 0.9839, 0.3861, 0.3189], ["O", 0.4569, 0.7242, 0.472], ["O", 0.26, 0.1579, 0.1284], ["Nb", 0.0927, 0.8229, 0.0191], ["O", 0.3314, 0.5765, 0.8753], ["O", 0.7142, 0.2431, 0.9154], ["Nb", 0.4498, 0.6938, 0.8718], ["Ge", 0.8372, 0.2229, 0.8355], ["O", 0.9898, 0.7368, 0.5907], ["O", 0.5558, 0.1685, 0.0838], ["O", 0.9015, 0.9983, 0.2926], ["O", 0.6033, 0.5836, 0.3777], ["O", 0.6745, 0.0415, 0.2654], ["O", 0.9288, 0.1104, 0.874], ["O", 0.8965, 0.2944, 0.0952], ["O", 0.1751, 0.6045, 0.4683], ["O", 0.6005, 0.8897, 0.1114], ["Nb", 0.7993, 0.2506, 0.5338], ["O", 0.8002, 0.2431, 0.3183], ["Ge", 0.7422, 0.8263, 0.0913], ["Ge", 0.3316, 0.0672, 0.3995], ["O", 0.702, 0.4352, 0.1785], ["Nb", 0.902, 0.6779, 0.2589], ["O", 0.7914, 0.2307, 0.6889], ["Nb", 0.1925, 0.5178, 0.9339], ["O", 0.4525, 0.7864, 0.2658], ["O", 0.7858, 0.4128, 0.4954], ["O", 0.4206, 0.7313, 0.7158], ["Nb", 0.6281, 0.5173, 0.0547], ["O", 0.9686, 0.7335, 0.0896], ["O", 0.9596, 0.2514, 0.5075], ["Nb", 0.5466, 0.246, 0.9081], ["O", 0.0286, 0.5133, 0.9712], ["O", 0.1672, 0.3656, 0.5327], ["O", 0.7938, 0.7998, 0.2313], ["O", 0.7786, 0.4869, 0.9674], ["O", 0.0675, 0.1512, 0.3138], ["O", 0.0898, 0.9504, 0.1683], ["O", 0.741, 0.6844, 0.0404], ["Ge", 0.4613, 0.8223, 0.1207], ["O", 0.1348, 0.2161, 0.9401], ["O", 0.385, 0.9675, 0.4915], ["Nb", 0.8911, 0.5928, 0.989], ["O", 0.2423, 0.9999, 0.2973], ["O", 0.6109, 0.2705, 0.5359], ["O", 0.1565, 0.6915, 0.9558], ["O", 0.2118, 0.3736, 0.3242], ["O", 0.3771, 0.2563, 0.6474], ["O", 0.5413, 0.6072, 0.1592], ["O", 0.0772, 0.9173, 0.4343]]}, "structure_after_r2scan": {"lattice_angstrom": [[11.703, 0.157, 0.25], [0.157, 11.292, 0.039], [0.25, 0.039, 11.773]], "sites_fractional": [["Ge", 0.0585, 0.9972, 0.2991], ["O", 0.3876, 0.4302, 0.518], ["O", 0.1392, 0.1914, 0.6985], ["O", 0.175, 0.4092, 0.8045], ["Ge", 0.2564, 0.9938, 0.1345], ["Nb", 0.5896, 0.9533, 0.7923], ["Nb", 0.5358, 0.0541, 0.1817], ["Nb", 0.2727, 0.4843, 0.426], ["O", 0.8196, 0.9337, 0.017], ["O", 0.8927, 0.6707, 0.8385], ["O", 0.8361, 0.5949, 0.3679], ["Nb", 0.8411, 0.7524, 0.711], ["O", 0.5485, 0.405, 0.0107], ["O", 0.2273, 0.4033, 0.0442], ["O", 0.5689, 0.621, 0.9094], ["Nb", 0.0823, 0.2888, 0.3895], ["Nb", 0.3832, 0.8355, 0.601], ["O", 0.3825, 0.7373, 0.0418], ["Ge", 0.2367, 0.2445, 0.5953], ["O", 0.2206, 0.8181, 0.5799], ["O", 0.2333, 0.1636, 0.4629], ["O", 0.3765, 0.5682, 0.3278], ["O", 0.9086, 0.5373, 0.158], ["O", 0.5893, 0.4934, 0.5804], ["O", 0.4092, 0.9499, 0.1358], ["Ge", 0.477, 0.669, 0.3673], ["O", 0.3803, 0.2558, 0.9359], ["O", 0.6975, 0.8062, 0.751], ["Nb", 0.0974, 0.7679, 0.4904], ["Ge", 0.7961, 0.0857, 0.3242], ["Ge", 0.8729, 0.9693, 0.874], ["O", 0.7746, 0.651, 0.5938], ["O", 0.5333, 0.1097, 0.8348], ["O", 0.0165, 0.9005, 0.9096], ["Ge", 0.2518, 0.2494, 0.0117], ["Ge", 0.0888, 0.279, 0.8143], ["O", 0.9476, 0.333, 0.8129], ["Nb", 0.5073, 0.3492, 0.6121], ["O", 0.5146, 0.8616, 0.8972], ["O", 0.7336, 0.0155, 0.8275], ["Nb", 0.8477, 0.3741, 0.2173], ["O", 0.7795, 0.0786, 0.4734], ["O", 0.904, 0.8977, 0.7376], ["O", 0.039, 0.7221, 0.332], ["O", 0.4403, 0.117, 0.3042], ["O", 0.5103, 0.9278, 0.6588], ["Nb", 0.7146, 0.5538, 0.4908], ["O", 0.5334, 0.3496, 0.7698], ["O", 0.2342, 0.9228, 0.0039], ["O", 0.9843, 0.3876, 0.3164], ["O", 0.441, 0.7153, 0.5091], ["O", 0.261, 0.15, 0.1242], ["Nb", 0.1008, 0.8252, 0.0105], ["O", 0.3458, 0.559, 0.8766], ["O", 0.7102, 0.2583, 0.9023], ["Nb", 0.4366, 0.6999, 0.8908], ["Ge", 0.8368, 0.2283, 0.8271], ["O", 0.9792, 0.7406, 0.5868], ["O", 0.5502, 0.1598, 0.072], ["O", 0.9104, 0.0026, 0.2708], ["O", 0.6157, 0.6191, 0.3788], ["O", 0.6759, 0.0449, 0.2549], ["O", 0.9268, 0.1129, 0.8706], ["O", 0.8916, 0.2909, 0.1034], ["O", 0.1776, 0.612, 0.4731], ["O", 0.6036, 0.8818, 0.1197], ["Nb", 0.8014, 0.2367, 0.5275], ["O", 0.798, 0.2427, 0.3242], ["Ge", 0.7503, 0.8306, 0.1002], ["Ge", 0.3276, 0.0601, 0.391], ["O", 0.7002, 0.4463, 0.1821], ["Nb", 0.9135, 0.6772, 0.2557], ["O", 0.7994, 0.2196, 0.6826], ["Nb", 0.1999, 0.5114, 0.9261], ["O", 0.4506, 0.7974, 0.2889], ["O", 0.7853, 0.4023, 0.4895], ["O", 0.382, 0.757, 0.7445], ["Nb", 0.6354, 0.5266, 0.0557], ["O", 0.9781, 0.7314, 0.0871], ["O", 0.9631, 0.2414, 0.5001], ["Nb", 0.543, 0.2593, 0.9063], ["O", 0.0331, 0.5117, 0.9576], ["O", 0.1633, 0.3659, 0.5309], ["O", 0.801, 0.8007, 0.2361], ["O", 0.7825, 0.4873, 0.9674], ["O", 0.0753, 0.1534, 0.3017], ["O", 0.105, 0.9338, 0.1652], ["O", 0.7504, 0.6897, 0.0408], ["Ge", 0.4797, 0.786, 0.1405], ["O", 0.1342, 0.207, 0.9369], ["O", 0.3781, 0.9672, 0.4933], ["Nb", 0.8972, 0.5925, 0.9859], ["O", 0.2423, 0.9899, 0.2936], ["O", 0.6157, 0.2562, 0.5424], ["O", 0.1681, 0.6881, 0.9459], ["O", 0.2137, 0.3814, 0.3222], ["O", 0.3753, 0.2414, 0.637], ["O", 0.5507, 0.6412, 0.1469], ["O", 0.0683, 0.9246, 0.4301]]}, "run_times": ["r²SCAN and HSE06 on the channel's crystal in our DFT code (8 atoms): 26 s on 16 vCPUs (Intel Xeon).", "melt and quench of the insulator on the channel with PET-MAD, 10 runs (213 atoms): 1,018 to 1,329 s each on 16 vCPUs (AMD EPYC).", "r²SCAN relaxation of the stack in our DFT code, 10 runs (213 atoms): 157 to 333 s each on 16 vCPUs (AMD EPYC, Intel Xeon).", "melt, quench and vibrations of the glass with PET-MAD, on its energy's gradient, 6 runs (99 atoms): 3,413 to 4,189 s each on 4 vCPUs (AMD EPYC).", "r²SCAN relaxation of the glass in our DFT code, 6 runs (99 atoms): 211 to 342 s each on 16 vCPUs (AMD EPYC, Intel Xeon).", "levels of the glass in our DFT code, once with HSE06 and twice with dielectric-dependent PBE0, 6 runs (99 atoms): 246 to 1,143 s each on 16 vCPUs (AMD EPYC, Intel Xeon)."]}